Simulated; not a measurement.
{"formula": "AgInS2", "space_group": "I-42d", "property": "point defect", "of": {"defect": "In on S's site"}, "method": {"name": "r²SCAN supercell at one k-point, searched from several starting structures in PBEsol, corrected for its size, and set against HSE06's band edges, with the energies of the states that are stable or nearly so from a larger supercell of 96 atoms", "program": "VASP 6.6.1, with our DFT code for the band edges and the permittivity, and pydefect 0.10.1 for the correction", "known_error": "This sort of defect wasn't checked systematically, but donors' levels deeper than 0.1 eV were 0.4 eV from measured ones on average, and anion vacancies' 0.6 eV; formation energies were 0.5 eV off for Schottky and Frenkel pairs, nearly all in halides, and a like calculation of neutral oxygen vacancies was 0.8 eV off; those tests had no larger supercell."}, "notes": ["Charges from +3 to −3 were calculated, in a supercell of 48 atoms whose images lie 10.9 Å apart. There, at one mean-value k-point, away from Γ, VASP relaxed 42 defect structures with PBEsol, and then, with r²SCAN, the best at each charge that the defect held. A relaxation stops, often at its first step in the second functional, once it is predicted to gain under 4 meV more in the first or 8 meV in the second, and that gain is counted. One that runs out of steps may have up to 50 meV left. The size correction (after Kumagai and Oba) uses a static permittivity of 9.5 to 10.1 by axis.", "The remaining notes are on the crystal's structure and ground state.", "r²SCAN puts Cu's and Ag's filled d levels too high, so such a compound's gap is typically 0.6 to 1.1 eV too narrow, and can close."], "caution": "Some of these results are doubtful; see the notes after them.", "structure": {"cell": {"a": 5.897, "c": 11.328}, "sites": [["Ag", "4a", 0, 0, 0], ["In", "4b", 0, 0, 0.5], ["S", "8d", 0.2618, 0.25, 0.125]], "relaxed_in": "r²SCAN", "starting_structure": "a measured one from the Crystallography Open Database"}, "values": {"host_band_gap_eV": 1.47, "stable_charges": [3, 2, 1, 0], "further_charges_may_be_stable": true, "transition_levels": [{"charges": "+3/+2", "above_valence_band_eV": 0.24, "below_conduction_band_eV": 1.23}, {"charges": "+2/+1", "above_valence_band_eV": 0.31, "below_conduction_band_eV": 1.16}, {"charges": "+1/0", "above_valence_band_eV": 1.12, "below_conduction_band_eV": 0.34}], "formation_energy_with_fermi_level_at_valence_band_top_eV": {"+3": 1.31, "+2": 1.55, "+1": 1.86, "0": 2.98, "-1": 4.58}, "formation_energy_with_fermi_level_in_mid_gap_eV": 2.59, "growth_for_these_energies": {"favours_the_defect": "most", "chemical_potentials_from_elements_at_0_K_eV": {"In": -0.93, "S": -0.69}, "in_equilibrium_with": ["elemental Ag", "solid AgIn₅S₈ from the Materials Project"]}, "opposite_growth": {"chemical_potentials_from_elements_at_0_K_eV": {"In": -2.06, "S": 0.0}, "in_equilibrium_with": ["elemental S", "solid AgS₂ (structure by analogy)"], "adds_to_formation_energy_eV": 1.82}, "unpaired_electrons": {"+3": 0, "+2": 1, "+1": 0, "0": 1}, "capture_of_a_carrier": {"charge_before": 0, "captures": "hole", "zero_phonon_line_eV": 1.12, "relaxation_energy_eV": 0.23, "mean_phonon_energy_meV": 18, "huang_rhys_factor": null, "classical_barrier_to_nonradiative_capture_eV": 0.86, "emission_peak_if_radiative_eV": 0.89, "emission_width_at_300_K_eV": 0.26}}, "ground_state": {"method": "r²SCAN", "program": "our DFT code", "energy_above_hull_meV_per_atom": 0, "magnetic_order": "none"}, "notes_on_the_results": {"notes": ["Aligned by the mean electrostatic potential, HSE06's valence-band top lies 0.47 eV below r²SCAN's, and its conduction-band bottom 0.18 eV above r²SCAN's, whose gap is 0.81 eV with the supercell's settings. Unless it is said below, a deep level stays put while those edges move, so its depth changes by that edge's shift.", "With r²SCAN, VASP also relaxed the states that are stable or nearly so in a larger supercell, of 96 atoms whose images lie 13.7 Å apart, and corrected them likewise. That changed their energies by +0.18 eV at +3, +0.03 eV at +2, +0.04 eV at +1, −0.01 eV at 0 and −0.04 eV at −1. The results include those changes, while the structures, the relaxation that follows a capture and any other state's energy are the first cell's. Counting from the valence-band top, the first cell alone gave (+3/+1) at 0.34 eV; (+1/0) at 1.17 eV. A still larger cell might move (+3/+2) by up to as much again, either way.", "No negative state was found to be stable in the gap (though the crossing (0/−1) lies only 0.13 eV inside the conduction band).", "At a charge of 0, with one unpaired electron, it has 2 In at 2.80 Å and 2 Ag at 2.81 to 2.85 Å, where S had 2 In at 2.48 Å and 2 Ag at 2.56 Å, and lies 0.6 Å off the site. At a charge of +1, it has 2 Ag at 2.79 to 2.82 Å, 3 S at 3.02 to 3.25 Å and 1 In at 3.21 Å, where S had 2 In at 2.48 Å and 2 Ag at 2.56 Å (of which 1 In is now 3.53 Å away), and lies 1.4 Å off the site, and 2 Ag atoms have moved 0.7 to 0.8 Å away from the defect's site. At a charge of +2, with one unpaired electron and 64% of the atoms' spin on three In and two S, it has 2 Ag at 2.85 Å and 2 In at 2.97 Å, where S had 2 In at 2.48 Å and 2 Ag at 2.56 Å, and lies 0.4 Å off the site. At a charge of +3, it has 3 S at 2.93 to 3.13 Å, 2 Ag at 2.94 to 3.26 Å and 1 In at 3.37 Å, where S had 2 In at 2.48 Å and 2 Ag at 2.56 Å (of which 1 Ag is now 4.62 Å away and 1 In is now 3.68 Å away), and lies 1.4 Å off the site, and 2 In atoms have moved 1.0 to 1.2 Å away from the defect's site.", "At a charge of 0 the defect can capture a hole from the valence-band top, which frees 1.12 eV. The atoms then move, by 22.1 amu^½ Å in mass-weighted distance, and give 0.23 eV to phonons, so the emission peaks at 0.89 eV. Of that relaxation, 0.04 eV is the correction for the cell's size, mostly for the ions' polarisation beyond it. The motion and its forces are only those within the cell. By the forces that set off that motion, the phonons' mean energy is 18 meV, and so the Huang–Rhys factor is 13. That makes the band 0.15 eV wide at half its height in the cold, and 0.26 eV at 300 K. The two states' parabolas cross 0.86 eV up, which is the classical barrier to capture without light. Any error in HSE06's gap passes into these energies. Stiff modes rule the phonons' mean energy, and far softer ones the atoms' motion, so that Huang–Rhys factor can't be trusted. In our tests in GaN, this method's emission peaks were 0.15 to 0.9 eV too low.", "That near the valence-band top, and at so high a charge, (+3/+2) may not lie in the gap at all, given the error of the correction for the cell's size.", "The size correction reaches 1.5 eV in the first supercell, so the energy at a charge of +3 is less sure. The level (+3/+2) lies inside r²SCAN's own valence band, and would leave the gap if it moved with that edge to HSE06's. The level (+2/+1) lies inside r²SCAN's own valence band, and would leave the gap if it moved with that edge to HSE06's. The charge +2 is stable by only 0.04 eV, which is within this method's error, so it may not be stable at all. No charge more positive than +3 was calculated, though it may reach one, so a level may be missing, and the formation energy too high. Only the nearest neighbours are listed, so longer bonds may be left out."]}, "run_times": {"this_property": ["Our DFT code, r²SCAN single point (8 atoms, 75 k-points): 8 s on 4 vCPUs (Intel Xeon).", "Our DFT code, HSE06 single point with band energies (8 atoms, 75 k-points, bands at 2 k-points): 42 s on 16 vCPUs (AMD EPYC).", "Our DFT code, r²SCAN single point with band energies (8 atoms, 5×5×5 k-mesh, bands at 4 k-points): 10 s on 4 vCPUs (AMD EPYC).", "Our DFT code, r²SCAN DFPT Γ-point phonons, permittivity and Born charges with their ground state (8 atoms, 147 k-points, further k-points of its own for the field's response): 46 s on 16 vCPUs (Intel Xeon).", "pydefect, finite-size charge corrections, 50 runs: 1 to 4 s each on 4 vCPUs, summing to 1.7 min.", "Its runs, timed or not, include those on the perfect crystal, and any on an element, but not those behind its hull of competing phases."]}}